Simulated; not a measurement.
{"formula": "Ca4Bi2Te", "space_group": "I-42d", "property": "lattice thermal conductivity", "of": {"temperature_K": 600}, "method": {"name": "the phonons' Boltzmann equation with three-phonon, four-phonon and isotope scattering, and wave-like tunnelling between branches, on forces from r²SCAN+rVV10", "program": "The DFT code, phono3py 4.13 and FourPhonon 1.3, with our own scripts for the force constants", "known_error": "In our test of r²SCAN near 300 K on 7 crystals with such strongly damped phonons, it was typically a factor of 1.4 from the measured value, and mostly too low."}, "notes": ["The crystal is taken as perfectly ordered, and any mixing of its elements on one kind of site, as in a solid solution, would usually lower the conductivity, and greatly if their masses differ widely.", "The conductivity is a mean over directions, for the perfect lattice as it is at 0 K, whether or not that survives to this temperature.", "The force constants were fitted to the forces in 100 randomly displaced supercells, with Born charges found by perturbation theory with r²SCAN.", "The strongest bonds set the cubic forces' share, which says little of a loosely held atom.", "The carriers' medians are weighted by the heat that each mode carries, and that of the free path needn't be the product of the other two. These medians follow whichever modes still carry the heat, so more scattering can raise them.", "Branches are counted from the lowest at each wavevector.", "The phonons' mesh has 686 wavevectors, and a listed mode's share of the heat is that of all its equivalent wavevectors together. The modes nearest Γ also stand for the longer waves that the mesh misses, so their shares, and those of the lowest frequencies, depend on the mesh.", "Tunnelling between branches is in the conductivity, and is left out of the shares of the heat and of the medians.", "Wavevectors q are in the reciprocal axes of the conventional cell.", "The vibrations are calculated without spin–orbit coupling, which can shift them with such heavy atoms.", "The remaining notes are on the crystal's structure and ground state.", "Without spin–orbit coupling, the gap in r²SCAN+rVV10 of a compound of Pb, Bi or Po can be far wider than the real one, as it is in PbTe and Bi₂Te₃.", "With spin–orbit coupling a gap in r²SCAN+rVV10 is usually too narrow, so it needn't be nearer the real one than the gap without."], "caution": "Some of these results are doubtful; see the notes after them.", "structure": {"cell": {"a": 9.551, "c": 9.551}, "sites": [["Ca", "16e", 0.0746, 0.1758, 0.3061], ["Bi", "8d", 0.369, 0.25, 0.125], ["Te", "4a", 0, 0, 0]], "relaxed_in": "r²SCAN+rVV10", "starting_structure": "a guess, made by putting other elements into another crystal's structure, and relaxing or resizing it with learned potentials"}, "values": {"conductivity_W_per_m_K": 0.76, "conductivity_by_axis_W_per_m_K": {"a": 0.76, "b": 0.76, "c": 0.78}, "isotopically_pure_conductivity_W_per_m_K": 0.77, "conductivity_in_100_nm_grains_W_per_m_K": 0.66, "conductivity_by_axis_within_one_100_nm_grain_W_per_m_K": {"a": 0.65, "b": 0.65, "c": 0.68}, "frequency_below_which_heat_is_carried_in_100_nm_grains_cm-1": {"50%": 37, "90%": 73}, "percent_of_heat_by_the_lowest_three_branches_in_100_nm_grains": 81, "lattice_thermal_diffusivity_mm2_per_s": 0.58, "isochoric_heat_capacity_MJ_per_m3_K": 1.32, "heat_carriers": {"median_free_path_nm": 13, "median_speed_km_per_s": 1.9, "median_lifetime_ps": 5.8, "percent_of_heat_capacity_that_carries_half_the_heat": 0.88}, "frequency_below_which_heat_is_carried_cm-1": {"50%": 33, "90%": 67}, "percent_of_heat_by_frequency_cm-1": {"0 to 20": 24, "20 to 40": 41, "40 to 60": 23, "60 to 80": 5, "80 to 100": 1, "100 to 120": 0, "120 to 140": 1, "over 140": 5}, "percent_of_heat_by_branch": {"1": 30, "2": 25, "3": 29, "4": 2, "5": 1, "6": 1, "7 to 42": 12}, "modes_that_carry_the_most_heat": [{"branch": 3, "at": "q = (1/7, 0, 1/7)", "equivalent_wavevectors": 8, "frequency_cm-1": 25, "speed_km_per_s": 3.4, "lifetime_ps": 11, "percent_of_heat": 3.8}, {"branch": 3, "at": "q = (1/7, 1/7, 1/7)", "equivalent_wavevectors": 8, "frequency_cm-1": 30, "speed_km_per_s": 3.3, "lifetime_ps": 12, "percent_of_heat": 3.4}, {"branch": 3, "at": "q = (1/7, 0, 0)", "equivalent_wavevectors": 4, "frequency_cm-1": 19, "speed_km_per_s": 3.8, "lifetime_ps": 13, "percent_of_heat": 3.4}, {"branch": 1, "at": "q = (1/7, 0, 1/7)", "equivalent_wavevectors": 8, "frequency_cm-1": 14, "speed_km_per_s": 1.9, "lifetime_ps": 28, "percent_of_heat": 3.1}, {"branch": 2, "at": "q = (1/7, 0, 0)", "equivalent_wavevectors": 4, "frequency_cm-1": 10, "speed_km_per_s": 2.0, "lifetime_ps": 44, "percent_of_heat": 3.1}, {"branch": 1, "at": "q = (1/7, 0, 0)", "equivalent_wavevectors": 4, "frequency_cm-1": 10, "speed_km_per_s": 1.9, "lifetime_ps": 40, "percent_of_heat": 2.5}, {"branch": 3, "at": "q = (1/7, 1/7, 0)", "equivalent_wavevectors": 4, "frequency_cm-1": 26, "speed_km_per_s": 3.5, "lifetime_ps": 13, "percent_of_heat": 2.4}, {"branch": 3, "at": "q = (2/7, 1/7, 1/7)", "equivalent_wavevectors": 16, "frequency_cm-1": 42, "speed_km_per_s": 3.1, "lifetime_ps": 5.2, "percent_of_heat": 2.2}], "heat_capacity_weighted_anharmonic_linewidth_percent_of_frequency": 5.8, "cubic_forces_at_classical_thermal_displacements_percent_of_harmonic": 27, "four_phonon_percent_of_heat_carrying_phonons_scattering": 11, "tunnelling_percent_of_conductivity": 24}, "ground_state": {"method": "r²SCAN+rVV10", "program": "dft", "energy_above_hull_meV_per_atom": 0, "magnetic_order": "none"}, "notes_on_the_results": {"notes": ["The conductivity would be 9% higher without four-phonon scattering, and unchanged in the relaxation-time approximation.", "Our own correction for the longest sound waves, which phono3py's mesh samples poorly, gives 9% of the conductivity.", "The grains' walls are taken to scatter every phonon. The conductivity in grains includes 0.18 W/(m K) of tunnelling, which was calculated again with the walls' scattering added to the modes' widths. The values by axis within one grain include tunnelling.", "Tunnelling isn't calculated again for the mean values without four-phonon scattering and with one isotope of each element, but is held at 0.18 W/(m K).", "By the fitted force constants, the lowest optical mode at Γ is 61 cm⁻¹, moving the atoms mostly along c, with 78% of its kinetic energy on Bi and 22% on Ca; and the lowest mode of the waves that double the cell, at q = (1/2, 1/2, 0), is 42 cm⁻¹, moving the atoms mostly along c, with 61% of its kinetic energy on Bi, 22% on Ca and 18% on Te. A mode can be low because its atoms are heavy, so these shares needn't show which atom is held most loosely.", "At 600 K its phonons are strongly damped. Heat then also shifts their frequencies, which is left out, and can change the value by a third or more.", "A separate calculation of its harmonic spectrum, by frozen waves, found no imaginary mode at its own wavevectors."]}, "run_times": {"this_property": ["Drawing of randomly displaced supercells: 1 s on 4 vCPUs (AMD EPYC).", "r²SCAN+rVV10 single point, 104 runs: from 9 s (42 atoms, 4 k-points) to 68 s (70 atoms, 12 k-points) on 16 vCPUs (AMD EPYC), summing to 35 min.", "r²SCAN DFPT permittivity and Born charges with their ground state (14 atoms, 32 k-points, further k-points of its own for the field's response): 18 s on 16 vCPUs (AMD EPYC).", "phono3py and FourPhonon, phonon Boltzmann transport with three-phonon scattering and randomly sampled four-phonon processes, after a fit of force constants to given forces (14 atoms, 686 three-phonon q-points): 3.6 min on 16 vCPUs (Intel Xeon).", "Together these used 10 vCPU-hours."]}}